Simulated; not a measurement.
{"formula": "HfMo2O8", "space_group": "C2/c", "property": "phonon spectrum", "method": {"name": "harmonic phonons by finite displacements in r²SCAN", "program": "The DFT code for the forces and phonopy 4.13 for the interpolation, with our own scripts for the force constants and sums", "known_error": "In our tests of r²SCAN on insulators without moments, the highest optical frequency at Γ, without any longitudinal shift, was typically 1.3% from the measured one (91 crystals) and the entropy at 298 K 1.2% (62), with nine in ten within about 6 and 4%, but one soft polar mode was 30% too low."}, "notes": ["The force constants are from frozen waves at 6 distinct wavevectors, on a superlattice that is at least 13 Å across.", "The LO–TO splitting is from Born charges and ε∞ found by perturbation theory with r²SCAN.", "The sums over the modes are given whether or not the crystal survives to each temperature, and leave out anharmonicity and thermal expansion.", "An instability between the calculated wavevectors could be missed, as could a weak one to a uniform strain.", "The Debye temperature is that of a Debye spectrum with the same mean frequency, and can lie far from the usual one, which rests on the sound waves.", "The dispersion's lines are in the reciprocal axes of the conventional cell, and run from Γ up to the wave that doubles the primitive cell. A point with * is interpolated, which is least sure for the lowest branches, and can make a real mode imaginary. At ζ = 0 the longitudinal modes have their shift for that direction.", "Wavevectors q are in the reciprocal axes of the conventional cell.", "The values leave out spin–orbit coupling.", "The remaining notes are on the crystal's structure and ground state.", "In a wide-gap oxide of Ti, V, Nb, Ta, Mo or W, the gap in r²SCAN is typically 0 to 15% below the measured edge of absorption, by our tests."], "structure": {"cell": {"a": 11.453, "b": 7.882, "c": 7.444, "beta": 122.28}, "sites": [["Hf", "4e", 0, 0.0192, 0.25], ["Mo", "8f", 0.2179, 0.278, 0.7577], ["O", "8f", 0.0931, 0.1127, 0.58], ["O", "8f", 0.1333, 0.4629, 0.6639], ["O", "8f", 0.1451, 0.2034, 0.2873], ["O", "8f", 0.1534, 0.1644, 0.9381]], "relaxed_in": "r²SCAN", "starting_structure": "a calculated one from the Materials Project"}, "values": {"has_imaginary_modes": false, "highest_frequency_cm-1": 1030, "optical_frequencies_at_gamma_cm-1": [69, 70, 80, 106, 107, 111, 125, 133, 138, 142, 156, 164, 171, 180, 180, 188, 190, 221, 226, 242, 248, 261, 263, 263, 306, 308, 321, 326, 328, 329, 334, 346, 358, 360, 366, 366, 383, 389, 403, 417, 418, 438, 442, 490, 554, 561, 579, 589, 594, 708, 714, 720, 735, 748, 767, 828, 834, 857, 886, 980, 1002, 1010, 1026], "frequencies_at_zone_boundary_cm-1": {"q = (1/2, 1/2, 0)": [36, 57, 61, 83, 85, 96, 104, 109, 116, 129, 138, 146, 157, 159, 172, 172, 182, 185, 189, 189, 221, 236, 247, 251, 260, 267, 275, 289, 316, 318, 323, 329, 334, 339, 340, 349, 364, 364, 377, 387, 387, 410, 419, 423, 440, 442, 500, 522, 570, 591, 598, 625, 668, 715, 716, 736, 766, 797, 840, 848, 875, 904, 999, 1014, 1015, 1019], "q = (1, 0, 1/2)": [46, 46, 79, 79, 90, 90, 117, 117, 123, 123, 145, 145, 151, 151, 183, 183, 190, 190, 204, 204, 230, 230, 245, 245, 264, 264, 281, 281, 315, 315, 330, 330, 349, 349, 357, 357, 374, 374, 380, 380, 393, 393, 401, 401, 438, 438, 510, 510, 569, 569, 602, 602, 702, 702, 727, 727, 775, 775, 848, 848, 913, 913, 986, 986, 1024, 1024], "q = (1, 0, 0)": [49, 71, 73, 85, 88, 96, 102, 112, 116, 127, 149, 150, 164, 164, 172, 174, 179, 188, 190, 195, 231, 242, 242, 251, 252, 274, 277, 283, 316, 317, 328, 329, 335, 336, 363, 369, 370, 378, 380, 384, 398, 400, 410, 410, 426, 447, 480, 490, 591, 591, 621, 632, 657, 673, 714, 722, 755, 826, 839, 849, 887, 932, 988, 991, 1020, 1030], "q = (1/2, 1/2, 1/2)": [57, 70, 72, 77, 90, 96, 108, 114, 118, 127, 137, 147, 154, 159, 171, 176, 186, 186, 204, 206, 224, 228, 238, 258, 268, 268, 281, 292, 309, 312, 326, 329, 330, 336, 340, 344, 359, 362, 368, 387, 395, 402, 411, 426, 434, 467, 485, 524, 575, 584, 596, 668, 670, 706, 726, 732, 755, 798, 836, 851, 885, 890, 998, 1012, 1013, 1018], "q = (0, 0, 1/2)": [62, 62, 72, 72, 90, 90, 93, 93, 127, 127, 137, 137, 157, 157, 167, 167, 185, 185, 199, 199, 227, 227, 238, 238, 262, 262, 292, 292, 305, 305, 320, 320, 335, 335, 352, 352, 366, 366, 377, 377, 394, 394, 400, 400, 468, 468, 509, 509, 582, 582, 649, 649, 699, 699, 755, 755, 768, 768, 832, 832, 875, 875, 991, 991, 1022, 1022]}, "dispersion_cm-1": {"(ζ, 0, 0)": {"ζ = 0": [0, 0, 0, 69, 70, 83, 106, 107, 111, 125, 136, 138, 142, 161, 164, 171, 180, 184, 188, 190, 221, 226, 242, 248, 261, 263, 301, 306, 320, 321, 326, 329, 334, 344, 346, 358, 360, 366, 366, 383, 390, 403, 417, 418, 438, 442, 496, 554, 579, 589, 594, 620, 708, 720, 735, 748, 759, 767, 834, 857, 886, 913, 980, 1002, 1013, 1026], "ζ = 1/2*": [44, 50, 71, 74, 83, 94, 94, 112, 115, 126, 134, 140, 144, 155, 168, 169, 184, 185, 189, 198, 225, 237, 244, 245, 259, 260, 288, 297, 316, 321, 323, 326, 345, 349, 352, 360, 364, 370, 374, 387, 388, 400, 410, 412, 439, 442, 493, 523, 586, 592, 595, 620, 689, 693, 725, 733, 767, 796, 838, 865, 874, 925, 985, 993, 1023, 1024], "ζ = 1": [49, 71, 73, 85, 88, 96, 102, 112, 116, 127, 149, 150, 164, 164, 172, 174, 179, 188, 190, 195, 231, 242, 242, 251, 252, 274, 277, 283, 316, 317, 328, 329, 335, 336, 363, 369, 370, 378, 380, 384, 398, 400, 410, 410, 426, 447, 480, 490, 591, 591, 621, 632, 657, 673, 714, 722, 755, 826, 839, 849, 887, 932, 988, 991, 1020, 1030]}, "(0, ζ, 0)": {"ζ = 0": [0, 0, 0, 69, 70, 80, 106, 107, 111, 125, 133, 138, 142, 156, 164, 171, 180, 183, 188, 215, 221, 226, 244, 248, 261, 263, 263, 306, 308, 323, 326, 329, 334, 335, 346, 360, 360, 366, 383, 389, 403, 405, 417, 426, 438, 442, 490, 559, 561, 579, 594, 661, 708, 714, 720, 735, 748, 793, 828, 834, 860, 886, 1002, 1010, 1023, 1026], "ζ = 1/2*": [44, 57, 64, 92, 93, 98, 98, 114, 115, 122, 127, 143, 154, 155, 168, 171, 180, 186, 195, 195, 228, 230, 252, 255, 263, 268, 275, 288, 321, 322, 323, 329, 329, 338, 341, 348, 356, 372, 379, 389, 395, 405, 423, 423, 435, 445, 491, 524, 572, 590, 605, 637, 681, 694, 717, 738, 738, 817, 830, 841, 874, 907, 999, 1014, 1014, 1026], "ζ = 1": [49, 71, 73, 85, 88, 96, 102, 112, 116, 127, 149, 150, 164, 164, 172, 174, 179, 188, 190, 195, 231, 242, 242, 251, 252, 274, 277, 283, 316, 317, 328, 329, 335, 336, 363, 369, 370, 378, 380, 384, 398, 400, 410, 410, 426, 447, 480, 490, 591, 591, 621, 632, 657, 673, 714, 722, 755, 826, 839, 849, 887, 932, 988, 991, 1020, 1030]}, "(0, 0, ζ)": {"ζ = 0": [0, 0, 0, 69, 70, 82, 106, 107, 111, 125, 133, 138, 142, 156, 164, 171, 180, 188, 190, 193, 221, 226, 242, 248, 261, 263, 266, 306, 312, 321, 326, 329, 329, 334, 346, 358, 366, 366, 366, 383, 393, 403, 418, 426, 438, 442, 490, 554, 579, 589, 594, 708, 713, 720, 735, 748, 756, 767, 828, 834, 857, 886, 980, 1002, 1016, 1026], "ζ = 1/4*": [38, 39, 67, 71, 73, 94, 97, 101, 108, 127, 130, 142, 149, 153, 166, 168, 186, 191, 194, 195, 221, 227, 240, 246, 262, 265, 278, 296, 307, 316, 317, 325, 331, 342, 346, 360, 363, 366, 368, 386, 388, 400, 404, 417, 453, 458, 494, 537, 580, 586, 613, 687, 702, 711, 749, 752, 761, 770, 830, 833, 864, 883, 983, 998, 1018, 1025], "ζ = 1/2": [62, 62, 72, 72, 90, 90, 93, 93, 127, 127, 137, 137, 157, 157, 167, 167, 185, 185, 199, 199, 227, 227, 238, 238, 262, 262, 292, 292, 305, 305, 320, 320, 335, 335, 352, 352, 366, 366, 377, 377, 394, 394, 400, 400, 468, 468, 509, 509, 582, 582, 649, 649, 699, 699, 755, 755, 768, 768, 832, 832, 875, 875, 991, 991, 1022, 1022]}}, "density_of_states": {"bin_width_cm-1": 100, "percent_of_modes": [9, 20, 13, 20, 8, 6, 4, 7, 6, 3, 4]}, "mean_frequency_cm-1": 403, "mean_frequency_by_element_cm-1": {"Hf": 153, "Mo": 290, "O": 463}, "debye_temperature_of_the_mean_frequency_K": 774, "widest_gap_cm-1": 47, "branch_groups": [{"branches": 46, "range_cm-1": [0, 468], "kinetic_energy_percent": {"O": 65, "Mo": 22, "Hf": 13}}, {"branches": 16, "range_cm-1": [480, 933], "kinetic_energy_percent": {"O": 91}}, {"branches": 4, "range_cm-1": [980, 1030], "kinetic_energy_percent": {"O": 87, "Mo": 13}}], "zero_point_energy_meV_per_atom": 75.0, "vibrational_free_energy_meV_per_atom": {"50 K": 75, "100 K": 73, "200 K": 64, "298 K": 47, "600 K": -37, "1000 K": -203}, "vibrational_entropy_J_per_K_mol_atoms": {"50 K": 1.5, "100 K": 5.2, "200 K": 12.8, "298 K": 19.3, "600 K": 33.6, "1000 K": 45.6}, "isochoric_heat_capacity_J_per_K_mol_atoms": {"50 K": 3.1, "100 K": 7.8, "200 K": 14.3, "298 K": 18.0, "600 K": 22.5, "1000 K": 24.0}, "isochoric_specific_heat_at_298_K_J_per_g_K": 0.398, "mean_on_site_force_constant_N_per_m": {"Hf": 317, "Mo": 831, "O": 270}, "rms_displacement_along_one_axis_at_298_K_Å": {"Hf": 0.063, "Mo": 0.077, "O": 0.103}, "rms_displacement_along_one_axis_at_0_K_Å": {"Hf": 0.028, "Mo": 0.034, "O": 0.06}, "rms_displacement_by_axis_at_298_K_Å": {"Hf": {"a": 0.061, "b": 0.067, "c": 0.062}, "Mo": {"a": 0.079, "b": 0.085, "c": 0.068}, "O": {"a": 0.107, "b": 0.105, "c": 0.104}}}, "ground_state": {"method": "r²SCAN", "program": "dft", "energy_above_hull_meV_per_atom": 0, "magnetic_order": "none"}, "notes_on_the_results": {"notes": ["The optical frequencies at Γ are without the shift of the longitudinal modes, which takes none above the highest.", "The zone's boundary is listed only where a wave doubles the cell. The softest mode there has 43% of its kinetic energy on Hf, 28% on O and 28% on Mo. O moves furthest."]}, "run_times": {"this_property": ["r²SCAN single point (22 atoms, 4×4×4 k-mesh): 21 s on 4 vCPUs (AMD EPYC).", "r²SCAN single point, 151 runs: from 10 s (22 atoms, 4×4×4 k-mesh) to 37 s (44 atoms, 32 k-points) on 16 vCPUs (AMD EPYC), summing to 63 min.", "r²SCAN DFPT permittivity and Born charges with their ground state (22 atoms, 36 k-points, further k-points of its own for the field's response): 4 s on one H100 GPU.", "phonopy, phonon spectrum and thermal properties from given force constants (22 atoms): 21 s on 4 vCPUs (Intel Xeon).", "phonopy, phonon density of states from given force constants (22 atoms): 4 s on 4 vCPUs (AMD EPYC).", "phonopy, phonon dispersion from given force constants (22 atoms): 2 s on 4 vCPUs (AMD EPYC).", "Together these used 17 vCPU-hours and 4 s of an H100."]}}